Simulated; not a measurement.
{"formula": "AmHP4O12", "space_group": "P-1", "property": "electric field gradients and quadrupole couplings", "method": {"name": "r²SCAN", "program": "dft", "known_error": "In our tests on 74 crystals, none a known magnet or with a U, 83 quadrupole couplings lay typically 10% from the measured ones, but small ones can be far off, and in four salts with nearly degenerate d orbitals Fe's Mössbauer splittings were mostly 1.6 to 3 times too large."}, "notes": ["The gradients are for atoms at rest. Vzz is the tensor's principal value of largest size. A coupling is the size of eQVzz/h, for the isotope's tabulated quadrupole moment Q (Stone, IAEA, INDC(NDS)-0833, 2021). A site's number counts its element's sites in the structure's order.", "Spin–orbit coupling is left out, which can move the gradients at and beside Am. In our tests it moved some heavy elements' by next to nothing, and Bi's in Bi₂Se₃ by over half.", "The gradients are those of the magnetic state, whose order, uneven filling of the orbitals or slight distortion can give a site a gradient or an asymmetry that the structure's symmetry forbids. Where it makes a site's atoms differ, the largest is given. An NQR line leaves out the hyperfine field of that order, which would split it.", "Our tests had no ²H. Where water or a CH₃, NH₃ or NH₄ group turns, a measured coupling is an average, and can be far smaller.", "The remaining notes are on the crystal's structure and ground state.", "Nearly all the compounds of Am from which the hull is built are copies of like elements' compounds, so a missing competing phase is likelier than usual.", "A partly filled 5f shell has several states in r²SCAN, and a calculation can end in one that is up to 0.1 eV per atom above the lowest, with another gap and another ranking of the magnetic orders. In our tests against measurement, r²SCAN bound trivalent americium too weakly, by about 0.8 eV for each Am atom, and tetravalent by 0.4. So it can make americium divalent where it really isn't.", "The ground state's moments on americium are the spins alone, without the orbital moments that spin–orbit coupling brings. In trivalent americium, the usual kind, the orbital moment cancels the spin, so americium may really have no moment.", "r²SCAN puts the filled 5f levels of americium too high and the empty ones too low, so the real gap may be much wider than r²SCAN's, as it was by 1.5 to 2 eV in our tests of three dioxides.", "With spin–orbit coupling a gap in r²SCAN is usually too narrow, so it needn't be nearer the real one than the gap without.", "r²SCAN can choose the wrong magnetic order, or give one to a crystal that really has none."], "caution": "Some of these results are doubtful; see the notes after them.", "values": {"sites": {"Am": {"Vzz_1e21_V_per_m2": null}, "H": {"Vzz_1e21_V_per_m2": 3.0, "asymmetry": 0.11, "isotope": "2H", "quadrupole_coupling_size_MHz": 0.207, "highest_NQR_line_MHz": 0.161}, "P1": {"Vzz_1e21_V_per_m2": -7.86, "asymmetry": 0.57}, "P2": {"Vzz_1e21_V_per_m2": -7.25, "asymmetry": 0.67}, "P3": {"Vzz_1e21_V_per_m2": -7.35, "asymmetry": 0.53}, "P4": {"Vzz_1e21_V_per_m2": -5.62, "asymmetry": 0.55}, "O1": {"Vzz_1e21_V_per_m2": 8.41, "asymmetry": 0.15, "Vzz_axis": "towards a neighbouring P", "isotope": "17O", "quadrupole_coupling_size_MHz": 5.2, "highest_NQR_line_MHz": 1.55}, "O2": {"Vzz_1e21_V_per_m2": 8.78, "asymmetry": 0.16, "Vzz_axis": "towards a neighbouring P", "isotope": "17O", "quadrupole_coupling_size_MHz": 5.43, "highest_NQR_line_MHz": 1.62}, "O3": {"Vzz_1e21_V_per_m2": 8.55, "asymmetry": 0.09, "Vzz_axis": "towards a neighbouring P", "isotope": "17O", "quadrupole_coupling_size_MHz": 5.29, "highest_NQR_line_MHz": 1.59}, "O4": {"Vzz_1e21_V_per_m2": 13.5, "asymmetry": 0.35, "Vzz_axis": "at 23° to its shortest bond (to P)", "isotope": "17O", "quadrupole_coupling_size_MHz": 8.38, "highest_NQR_line_MHz": 2.46}, "O5": {"Vzz_1e21_V_per_m2": 13.5, "asymmetry": 0.34, "Vzz_axis": "at 24° to its shortest bond (to P)", "isotope": "17O", "quadrupole_coupling_size_MHz": 8.36, "highest_NQR_line_MHz": 2.45}, "O6": {"Vzz_1e21_V_per_m2": 8.47, "asymmetry": 0.08, "Vzz_axis": "towards a neighbouring P", "isotope": "17O", "quadrupole_coupling_size_MHz": 5.24, "highest_NQR_line_MHz": 1.57}, "O7": {"Vzz_1e21_V_per_m2": 8.68, "asymmetry": 0.12, "Vzz_axis": "towards a neighbouring P", "isotope": "17O", "quadrupole_coupling_size_MHz": 5.38, "highest_NQR_line_MHz": 1.61}, "O8": {"Vzz_1e21_V_per_m2": 8.33, "asymmetry": 0.22, "Vzz_axis": "towards a neighbouring P", "isotope": "17O", "quadrupole_coupling_size_MHz": 5.16, "highest_NQR_line_MHz": 1.53}, "O9": {"Vzz_1e21_V_per_m2": 8.48, "asymmetry": 0.25, "Vzz_axis": "towards a neighbouring P", "isotope": "17O", "quadrupole_coupling_size_MHz": 5.25, "highest_NQR_line_MHz": 1.56}, "O10": {"Vzz_1e21_V_per_m2": 14.2, "asymmetry": 0.3, "Vzz_axis": "at 20° to its shortest bond (to P)", "isotope": "17O", "quadrupole_coupling_size_MHz": 8.8, "highest_NQR_line_MHz": 2.59}, "O11": {"Vzz_1e21_V_per_m2": 12.3, "asymmetry": 0.91, "Vzz_axis": "at 34° to the line to its nearest atom, an H", "isotope": "17O", "quadrupole_coupling_size_MHz": 7.63, "highest_NQR_line_MHz": 2.05}, "O12": {"Vzz_1e21_V_per_m2": 14.0, "asymmetry": 0.31, "Vzz_axis": "at 20° to its shortest bond (to P)", "isotope": "17O", "quadrupole_coupling_size_MHz": 8.69, "highest_NQR_line_MHz": 2.56}}}, "structure": {"cell": {"a": 7.203, "b": 8.61, "c": 8.953, "alpha": 99.16, "beta": 112.29, "gamma": 106.88}, "sites": [["Am", "2i", 0.0947, 0.263, 0.2594], ["H", "2i", 0.4805, 0.8569, 0.7479], ["P", "2i", 0.0753, 0.3808, 0.6597], ["P", "2i", 0.2163, 0.192, 0.8952], ["P", "2i", 0.3824, 0.7147, 0.4168], ["P", "2i", 0.4261, 0.873, 0.155], ["O", "2i", 0.0586, 0.0268, 0.763], ["O", "2i", 0.0995, 0.5621, 0.697], ["O", "2i", 0.1669, 0.3141, 0.5525], ["O", "2i", 0.172, 0.349, 0.8404], ["O", "2i", 0.1766, 0.7442, 0.4226], ["O", "2i", 0.1945, 0.8075, 0.0325], ["O", "2i", 0.2455, 0.2166, 0.0714], ["O", "2i", 0.3168, 0.5431, 0.3013], ["O", "2i", 0.4484, 0.2326, 0.404], ["O", "2i", 0.454, 0.2289, 0.9041], ["O", "2i", 0.4381, 0.9367, 0.8088], ["O", "2i", 0.4646, 0.8588, 0.3372]], "relaxed_in": "r²SCAN", "starting_structure": "a guess, made by putting other elements into another crystal's structure, with its cell estimated from like compounds, by learned potentials and a fit to DFT's volumes"}, "ground_state": {"method": "r²SCAN", "program": "dft", "energy_above_hull_meV_per_atom": 0, "magnetic_order": "ferromagnetic", "kind_of_order_is_decided_in_this_method": false}, "notes_on_the_results": {"notes": ["In 10²¹ V/m², Vzz comes out as +18.4 (asymmetry 0.91) at Am. That isn't given as a value, since the f shell may be partly filled, and this calculation can't be relied on for which of its orbitals are filled.", "By Löwdin's projections, O10's p orbital along the axis of Vzz holds 1.47 electrons, and the two across it 1.81 each on average; O12's p orbital along the axis of Vzz holds 1.47 electrons, and the two across it 1.81 each on average; O4's p orbital along the axis of Vzz holds 1.47 electrons, and the two across it 1.80 each on average. These counts move charge from anions to cations, so they compare only between sites with like neighbours, and to about 0.03 electron. In our tests such counts followed large changes of a gradient, but not always those of about 10%.", "Where the asymmetry is near 1, Vzz's sign and axis say little.", "The remaining notes are on the crystal's structure and ground state.", "The magnetic order is undecided, since the lowest states are too close to rank with confidence."]}, "run_times": {"this_property": ["r²SCAN single point with electric field gradients (36 atoms, 80 k-points, spin-polarised): 83 s on 16 vCPUs (AMD EPYC).", "r²SCAN single point (36 atoms, 80 k-points, spin-polarised): 2.5 min on 16 vCPUs (Intel Xeon).", "Together these used 62 vCPU-minutes."]}}